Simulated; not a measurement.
{"formula": "Rb2AuIBr6", "space_group": "P2_1/c", "property": "relaxed structure and formation energy", "method": {"name": "r²SCAN+rVV10", "program": "dft"}, "notes": ["A learned potential took the relaxation's first steps, and DFT finished it. No distortion of lower symmetry was looked for, except any that an order of spins or orbitals brings, so the crystal may be unstable against one.", "The values with spin–orbit coupling rest on a further run, with no atom moved. All the others leave it out.", "The hull is built from a list of measured and predicted phases of these elements, in the same method. Most of those were relaxed by a learned potential and then loosely by DFT, which in a few left the potential's cell as it was.", "In our tests the cohesive energies of 22 transition metals missed by 0.4 eV per atom on average, and a compound carries its elements' errors in proportion.", "A label such as Br1 counts that element's sites, in the structure's order.", "The formation energy is relative to bcc Rb, fcc Au, solid I₂ and solid Br₂.", "Our list of phases has no other structure of this formula, so none was compared.", "In our tests on compounds of Rh, Ir, Pd, Pt or Au with oxygen or a halogen, the gap in r²SCAN+rVV10 was typically 30 to 50% narrower than HSE06's, which may itself be too wide.", "With spin–orbit coupling a gap in r²SCAN+rVV10 is usually too narrow, so it needn't be nearer the real one than the gap without."], "values": {"formation_energy_eV_per_atom": -0.94, "energy_above_hull_meV_per_atom": 9, "cohesive_energy_eV_per_atom": 2.52, "band_gap_eV": 1.17, "gap_is_direct": false, "least_direct_gap_eV": 1.26, "density_g_per_cm3": 4.57, "volume_Å3_per_atom": 35.4, "magnetic_order": "none", "formation_energy_with_spin_orbit_eV_per_atom": -0.94, "band_gap_with_spin_orbit_eV": 1.06, "least_direct_gap_with_spin_orbit_eV": 1.14, "dimensions_of_bonding": 3, "is_polar": false, "nearest_neighbours_Å": {"Au–Br": 2.45, "I–Br": 2.73, "Rb–Br": 3.48}, "neighbours": {"Rb": "9 Br at 3.48 to 4.05 Å and 1 I at 3.95 Å [1 more I at 4.42 Å]", "Au": "4 Br at 2.45 Å [AuBr₄ square]", "I": "2 Br at 2.73 Å (180° apart) and 2 Rb at 3.95 Å", "Br1": "1 Au at 2.45 Å and 3 Rb (1 at 3.48, 1 at 3.50 and 1 at 3.53 Å)", "Br2": "1 Au at 2.45 Å and 3 Rb (1 at 3.55, 1 at 3.98 and 1 at 4.05 Å)", "Br3": "1 I at 2.73 Å and 3 Rb (1 at 3.51, 1 at 3.61 and 1 at 3.62 Å)"}, "lowest_mixture_of_other_formulas": [{"formula": "RbAuBr4", "space_group": "P2_1/c", "share_of_atoms": 0.6, "formation_energy_eV_per_atom": -0.855, "structure_is_from": "the Materials Project"}, {"formula": "RbIBr2", "space_group": "Pnma", "share_of_atoms": 0.4, "formation_energy_eV_per_atom": -1.09, "structure_is_from": "our own calculations"}], "energy_above_that_mixture_meV_per_atom": 9}, "structure": {"cell": {"a": 9.989, "b": 6.434, "c": 12.575, "beta": 118.83}, "sites": [["Rb", "4e", 0.2546, 0.0469, 0.7802], ["Au", "2a", 0, 0, 0], ["I", "2d", 0.5, 0, 0.5], ["Br", "4e", 0.0947, 0.5509, 0.7175], ["Br", "4e", 0.1485, 0.699, 0.9979], ["Br", "4e", 0.3883, 0.2018, 0.0908]], "relaxed_in": "r²SCAN+rVV10", "before_relaxation": {"source": "a calculated one from the Alexandria database", "space_group": "P2_1/c", "cell": {"a": 9.981, "b": 7.01, "c": 12.781, "beta": 116.45}, "sites": [["Rb", "4e", 0.2486, 0.0378, 0.7698], ["Au", "2a", 0, 0, 0], ["I", "2d", 0.5, 0, 0.5], ["Br", "4e", 0.1027, 0.5412, 0.7147], ["Br", "4e", 0.1542, 0.7267, 0.9928], ["Br", "4e", 0.4, 0.2061, 0.0873]]}}, "notes_on_the_results": {"notes": ["No moments survive from a start with parallel spins.", "The band gap is indirect, from the zone-boundary point k = (0, 0.5, 0.5) to Γ. The least direct gap lies at Γ. Here k is in the reciprocal axes of the conventional cell."], "on_the_method": {"known_error": "On compounds with a large volume per atom in our tests, it missed measured formation enthalpies by 0.06 eV per atom and volumes by 1.7% on average. Its competing phases and elements may have used any of our builds. Put on one zero, their energies agreed within 0.13 meV per atom in nine of ten, but about one magnetic run in fifty ended in another state."}}, "run_times": {"relaxation_and_ground_state": ["The learned potential PET-MAD, first guess at the structure, which DFT may not use (20 atoms): 17 s on 4 vCPUs (AMD EPYC).", "r²SCAN+rVV10 single point (20 atoms, 12 k-points, spin-polarised): 17 s on 16 vCPUs (Intel Xeon).", "r²SCAN+rVV10 single point (20 atoms, 12 k-points): 17 s on 4 vCPUs (Intel Xeon).", "r²SCAN+rVV10 relaxation, 2 runs (20 atoms): 18 s (60 k-points, 2 steps) and 34 s (12 k-points, 7 steps) on 16 vCPUs (Intel Xeon).", "r²SCAN+rVV10 single point with band energies, 3 runs (20 atoms, 18 k-points): from 11 s (bands at 16 k-points) to 35 s (bands at 45 k-points) on 16 vCPUs (Intel Xeon), summing to 57 s.", "r²SCAN+rVV10+SOC single point with band energies, 2 runs (20 atoms, 12 k-points): 19 s (bands at 14 k-points) and 50 s (with a search for the band edges over many further k-points) on 16 vCPUs.", "Together these used 54 vCPU-minutes."]}}